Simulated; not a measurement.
{"series": "A free film of a compound in the phase tetragonal (P4₂/nmc) with (110) faces, 8 layers of cations thick, at its crystal's own lattice, bare", "what_changes": "the compound", "about": "These values are gathered from the members' own records, and the series may have further members that aren't given here. A pair of members is compared in the methods that have both. The methods disagree on it if two put it in opposite orders, each by more than any stated margin, and it's otherwise too close to tell if one is within that margin. Signs are counted likewise. A percentage is null where the mean size is within the margin. Agreement between methods doesn't show that they're right.", "quantities": [{"quantity": "the mean surface energy of its two faces, in J/m²", "methods_and_checks": ["Single points, in VASP unless another code is named, on r²SCAN+rVV10 structures that the learned potential PET-MAD searched, at 0 K with static nuclei. One-shot HSE06 is HSE06's energy and levels on r²SCAN+rVV10's orbitals, without self-consistency. r²SCAN+rVV10's bare surface energies, as means over Wulff shapes, against 17 measured on oxides, nearly all by calorimetry on powders: 28% off on average (our mark is 25%), and 7 are too large in size; the changes between them are 79% off (mark 50%), and 37 of 49 go the right way. This missed our marks. The measurements disagree too: monoclinic ZrO2 has 3.45 J/m² by its heat of solution (Radha et al., 2009), and 1.93 by that of adsorbing water (Drazin and Castro, 2015). r²SCAN+rVV10's shifts of the outer atoms, against 18 from diffraction on TiO2, Al2O3, MgO and ZnO: 64% off on average (our mark is 40%), and 12 are too large in size; 16 of 18 have the right sign. This missed our marks. A search with twice the effort, from another seed, found a lower form, by over 0.02 J/m², in 0 of 40 bare films that keep their phase. The largest gain was 0.00 J/m², or 0% of their mean surface energy. The records give the forms so found, but a film with no such start may have missed as much."], "members": [{"member": "HfO2", "note": "A film that we count as having left this phase is 0.70 J/m² lower in r²SCAN+rVV10. Any faces with which it leaves its phase are passed over, so its faces needn't be those that it has at other thicknesses.", "r²SCAN+rVV10": 2.15, "r²SCAN": 1.847, "PBEsol": 1.79, "LDA": 2.139, "one-shot HSE06": 1.697, "HSE06": 1.694}, {"member": "ZrO2", "note": "A film that we count as having left this phase is 0.48 J/m² lower in r²SCAN+rVV10. Any faces with which it leaves its phase are passed over, so its faces needn't be those that it has at other thicknesses.", "r²SCAN+rVV10": 2.04, "r²SCAN": 1.773, "PBEsol": 1.739, "LDA": 2.081, "one-shot HSE06": 1.691, "HSE06": 1.691}, {"member": "Hf0.5Zr0.5O2", "note": "A film that we count as having left this phase is 0.56 J/m² lower in r²SCAN+rVV10. Any faces with which it leaves its phase are passed over, so its faces needn't be those that it has at other thicknesses.", "r²SCAN+rVV10": 2.06, "r²SCAN": 1.763, "PBEsol": 1.727, "LDA": 2.081, "one-shot HSE06": 1.626, "HSE06": 1.626}], "agreement": {"margin": 0.02, "all methods": {"on_each_member's_sign": {"agree": 3, "disagree": 0}, "on_each_pair's_order": {"agree": 1, "disagree": 0, "too_close_to_tell": 2}}, "r²SCAN against r²SCAN+rVV10": {"on_each_member's_sign": {"agree": 3, "disagree": 0}, "on_each_pair's_order": {"agree": 2, "disagree": 0, "too_close_to_tell": 1}, "mean_difference": -0.289, "mean_absolute_difference_as_percent_of_the_mean_size": 13.9, "mean_absolute_difference_in_changes_between_members_as_percent_of_their_mean_size": 32.7}, "PBEsol against r²SCAN+rVV10": {"on_each_member's_sign": {"agree": 3, "disagree": 0}, "on_each_pair's_order": {"agree": 2, "disagree": 0, "too_close_to_tell": 1}, "mean_difference": -0.331, "mean_absolute_difference_as_percent_of_the_mean_size": 15.9, "mean_absolute_difference_in_changes_between_members_as_percent_of_their_mean_size": 53.6}, "LDA against r²SCAN+rVV10": {"on_each_member's_sign": {"agree": 3, "disagree": 0}, "on_each_pair's_order": {"agree": 2, "disagree": 0, "too_close_to_tell": 1}, "mean_difference": 0.017, "mean_absolute_difference_as_percent_of_the_mean_size": 1.2, "mean_absolute_difference_in_changes_between_members_as_percent_of_their_mean_size": 47.3}, "one-shot HSE06 against r²SCAN+rVV10": {"on_each_member's_sign": {"agree": 3, "disagree": 0}, "on_each_pair's_order": {"agree": 1, "disagree": 0, "too_close_to_tell": 2}, "mean_difference": -0.412, "mean_absolute_difference_as_percent_of_the_mean_size": 19.8, "mean_absolute_difference_in_changes_between_members_as_percent_of_their_mean_size": 94.5}, "HSE06 against r²SCAN+rVV10": {"on_each_member's_sign": {"agree": 3, "disagree": 0}, "on_each_pair's_order": {"agree": 1, "disagree": 0, "too_close_to_tell": 2}, "mean_difference": -0.413, "mean_absolute_difference_as_percent_of_the_mean_size": 19.8, "mean_absolute_difference_in_changes_between_members_as_percent_of_their_mean_size": 97.3}}}, {"quantity": "the film's energy over the compound's usual crystal, in meV per cation", "methods_and_checks": ["Single points, in VASP unless another code is named, on r²SCAN+rVV10 structures that the learned potential PET-MAD searched, at 0 K with static nuclei. One-shot HSE06 is HSE06's energy and levels on r²SCAN+rVV10's orbitals, without self-consistency. r²SCAN+rVV10's bare surface energies, as means over Wulff shapes, against 17 measured on oxides, nearly all by calorimetry on powders: 28% off on average (our mark is 25%), and 7 are too large in size; the changes between them are 79% off (mark 50%), and 37 of 49 go the right way. This missed our marks. The measurements disagree too: monoclinic ZrO2 has 3.45 J/m² by its heat of solution (Radha et al., 2009), and 1.93 by that of adsorbing water (Drazin and Castro, 2015). r²SCAN+rVV10's shifts of the outer atoms, against 18 from diffraction on TiO2, Al2O3, MgO and ZnO: 64% off on average (our mark is 40%), and 12 are too large in size; 16 of 18 have the right sign. This missed our marks. A search with twice the effort, from another seed, found a lower form, by over 0.02 J/m², in 0 of 40 bare films that keep their phase. The largest gain was 0.00 J/m², or 0% of their mean surface energy. The records give the forms so found, but a film with no such start may have missed as much."], "members": [{"member": "HfO2", "note": "A film that we count as having left this phase is 0.70 J/m² lower in r²SCAN+rVV10. Any faces with which it leaves its phase are passed over, so its faces needn't be those that it has at other thicknesses.", "r²SCAN+rVV10": 564.0, "r²SCAN": 522.3, "PBEsol": 498.0, "LDA": 548.6, "one-shot HSE06": 499.8, "HSE06": 498.4}, {"member": "ZrO2", "note": "A film that we count as having left this phase is 0.48 J/m² lower in r²SCAN+rVV10. Any faces with which it leaves its phase are passed over, so its faces needn't be those that it has at other thicknesses.", "r²SCAN+rVV10": 482.0, "r²SCAN": 445.8, "PBEsol": 437.7, "LDA": 484.2, "one-shot HSE06": 445.7, "HSE06": 444.4}, {"member": "Hf0.5Zr0.5O2", "note": "A film that we count as having left this phase is 0.56 J/m² lower in r²SCAN+rVV10. Any faces with which it leaves its phase are passed over, so its faces needn't be those that it has at other thicknesses.", "r²SCAN+rVV10": 516.5, "r²SCAN": 474.8, "PBEsol": 460.0, "LDA": 510.5, "one-shot HSE06": 458.6, "HSE06": 457.5}], "agreement": {"margin": 3.0, "all methods": {"on_each_member's_sign": {"agree": 3, "disagree": 0}, "on_each_pair's_order": {"agree": 3, "disagree": 0}}, "r²SCAN against r²SCAN+rVV10": {"on_each_member's_sign": {"agree": 3, "disagree": 0}, "on_each_pair's_order": {"agree": 3, "disagree": 0}, "mean_difference": -39.9, "mean_absolute_difference_as_percent_of_the_mean_size": 7.7, "mean_absolute_difference_in_changes_between_members_as_percent_of_their_mean_size": 6.7}, "PBEsol against r²SCAN+rVV10": {"on_each_member's_sign": {"agree": 3, "disagree": 0}, "on_each_pair's_order": {"agree": 3, "disagree": 0}, "mean_difference": -55.6, "mean_absolute_difference_as_percent_of_the_mean_size": 10.7, "mean_absolute_difference_in_changes_between_members_as_percent_of_their_mean_size": 26.5}, "LDA against r²SCAN+rVV10": {"on_each_member's_sign": {"agree": 3, "disagree": 0}, "on_each_pair's_order": {"agree": 3, "disagree": 0}, "mean_difference": -6.4, "mean_absolute_difference_as_percent_of_the_mean_size": 1.5, "mean_absolute_difference_in_changes_between_members_as_percent_of_their_mean_size": 21.5}, "one-shot HSE06 against r²SCAN+rVV10": {"on_each_member's_sign": {"agree": 3, "disagree": 0}, "on_each_pair's_order": {"agree": 3, "disagree": 0}, "mean_difference": -52.8, "mean_absolute_difference_as_percent_of_the_mean_size": 10.1, "mean_absolute_difference_in_changes_between_members_as_percent_of_their_mean_size": 34.0}, "HSE06 against r²SCAN+rVV10": {"on_each_member's_sign": {"agree": 3, "disagree": 0}, "on_each_pair's_order": {"agree": 3, "disagree": 0}, "mean_difference": -54.1, "mean_absolute_difference_as_percent_of_the_mean_size": 10.4, "mean_absolute_difference_in_changes_between_members_as_percent_of_their_mean_size": 34.1}}}, {"quantity": "the film's gap, in eV", "methods_and_checks": ["Single points, in VASP unless another code is named, on r²SCAN+rVV10 structures that the learned potential PET-MAD searched, at 0 K with static nuclei. One-shot HSE06 is HSE06's energy and levels on r²SCAN+rVV10's orbitals, without self-consistency. The crystals' ionisation energies in HSE06, one-shot or self-consistent, against 9 from photoemission on oxides and GaN: 7% off on average (our mark is 10%), and 3 are too large in size; the changes between them are 71% off (mark 50%), and 24 of 27 go the right way. This missed our marks. A search with twice the effort, from another seed, found a lower form, by over 0.02 J/m², in 0 of 40 bare films that keep their phase. The largest gain was 0.00 J/m², or 0% of their mean surface energy. The records give the forms so found, but a film with no such start may have missed as much. One-shot gaps are wider than self-consistent ones by 10% in TiO2, 32% in CeO2, and within 5% of them in our other compounds that had both."], "members": [{"member": "HfO2", "note": "A film that we count as having left this phase is 0.70 J/m² lower in r²SCAN+rVV10. Any faces with which it leaves its phase are passed over, so its faces needn't be those that it has at other thicknesses.", "r²SCAN+rVV10": 4.1, "one-shot HSE06": 5.34, "HSE06": 5.22}, {"member": "ZrO2", "note": "A film that we count as having left this phase is 0.48 J/m² lower in r²SCAN+rVV10. Any faces with which it leaves its phase are passed over, so its faces needn't be those that it has at other thicknesses.", "r²SCAN+rVV10": 3.68, "one-shot HSE06": 4.9, "HSE06": 4.77}, {"member": "Hf0.5Zr0.5O2", "note": "A film that we count as having left this phase is 0.56 J/m² lower in r²SCAN+rVV10. Any faces with which it leaves its phase are passed over, so its faces needn't be those that it has at other thicknesses.", "r²SCAN+rVV10": 3.98, "one-shot HSE06": 5.21, "HSE06": 5.09}], "agreement": {"margin": 0.05, "all methods": {"on_each_member's_sign": {"agree": 3, "disagree": 0}, "on_each_pair's_order": {"agree": 3, "disagree": 0}}, "one-shot HSE06 against r²SCAN+rVV10": {"on_each_member's_sign": {"agree": 3, "disagree": 0}, "on_each_pair's_order": {"agree": 3, "disagree": 0}, "mean_difference": 1.23, "mean_absolute_difference_as_percent_of_the_mean_size": 31.4, "mean_absolute_difference_in_changes_between_members_as_percent_of_their_mean_size": 4.8}, "HSE06 against r²SCAN+rVV10": {"on_each_member's_sign": {"agree": 3, "disagree": 0}, "on_each_pair's_order": {"agree": 3, "disagree": 0}, "mean_difference": 1.11, "mean_absolute_difference_as_percent_of_the_mean_size": 28.2, "mean_absolute_difference_in_changes_between_members_as_percent_of_their_mean_size": 7.1}}}, {"quantity": "the crystal's ionisation energy through the film's faces, as their mean, in eV", "methods_and_checks": ["Single points, in VASP unless another code is named, on r²SCAN+rVV10 structures that the learned potential PET-MAD searched, at 0 K with static nuclei. One-shot HSE06 is HSE06's energy and levels on r²SCAN+rVV10's orbitals, without self-consistency. The crystals' ionisation energies in HSE06, one-shot or self-consistent, against 9 from photoemission on oxides and GaN: 7% off on average (our mark is 10%), and 3 are too large in size; the changes between them are 71% off (mark 50%), and 24 of 27 go the right way. This missed our marks. A search with twice the effort, from another seed, found a lower form, by over 0.02 J/m², in 0 of 40 bare films that keep their phase. The largest gain was 0.00 J/m², or 0% of their mean surface energy. The records give the forms so found, but a film with no such start may have missed as much. One-shot gaps are wider than self-consistent ones by 10% in TiO2, 32% in CeO2, and within 5% of them in our other compounds that had both."], "members": [{"member": "HfO2", "note": "A film that we count as having left this phase is 0.70 J/m² lower in r²SCAN+rVV10. Any faces with which it leaves its phase are passed over, so its faces needn't be those that it has at other thicknesses.", "r²SCAN+rVV10": 8.16, "one-shot HSE06": 8.88, "HSE06": 8.9}, {"member": "ZrO2", "note": "A film that we count as having left this phase is 0.48 J/m² lower in r²SCAN+rVV10. Any faces with which it leaves its phase are passed over, so its faces needn't be those that it has at other thicknesses.", "r²SCAN+rVV10": 8.13, "one-shot HSE06": 8.85, "HSE06": 8.88}, {"member": "Hf0.5Zr0.5O2", "note": "A film that we count as having left this phase is 0.56 J/m² lower in r²SCAN+rVV10. Any faces with which it leaves its phase are passed over, so its faces needn't be those that it has at other thicknesses.", "r²SCAN+rVV10": 7.99, "one-shot HSE06": 8.7, "HSE06": 8.69}], "agreement": {"margin": 0.05, "all methods": {"on_each_member's_sign": {"agree": 3, "disagree": 0}, "on_each_pair's_order": {"agree": 2, "disagree": 0, "too_close_to_tell": 1}}, "one-shot HSE06 against r²SCAN+rVV10": {"on_each_member's_sign": {"agree": 3, "disagree": 0}, "on_each_pair's_order": {"agree": 2, "disagree": 0, "too_close_to_tell": 1}, "mean_difference": 0.717, "mean_absolute_difference_as_percent_of_the_mean_size": 8.9, "mean_absolute_difference_in_changes_between_members_as_percent_of_their_mean_size": 5.9}, "HSE06 against r²SCAN+rVV10": {"on_each_member's_sign": {"agree": 3, "disagree": 0}, "on_each_pair's_order": {"agree": 2, "disagree": 0, "too_close_to_tell": 1}, "mean_difference": 0.73, "mean_absolute_difference_as_percent_of_the_mean_size": 9.0, "mean_absolute_difference_in_changes_between_members_as_percent_of_their_mean_size": 29.4}}}, {"quantity": "the mean surface stress, in N/m", "methods_and_checks": ["Single points, in VASP unless another code is named, on r²SCAN+rVV10 structures that the learned potential PET-MAD searched, at 0 K with static nuclei. One-shot HSE06 is HSE06's energy and levels on r²SCAN+rVV10's orbitals, without self-consistency. It hasn't been checked against measurements. A search with twice the effort, from another seed, found a lower form, by over 0.02 J/m², in 0 of 40 bare films that keep their phase. The largest gain was 0.00 J/m², or 0% of their mean surface energy. The records give the forms so found, but a film with no such start may have missed as much."], "members": [{"member": "HfO2", "note": "A film that we count as having left this phase is 0.70 J/m² lower in r²SCAN+rVV10. Any faces with which it leaves its phase are passed over, so its faces needn't be those that it has at other thicknesses.", "r²SCAN+rVV10": 4.91}, {"member": "ZrO2", "note": "A film that we count as having left this phase is 0.48 J/m² lower in r²SCAN+rVV10. Any faces with which it leaves its phase are passed over, so its faces needn't be those that it has at other thicknesses.", "r²SCAN+rVV10": 6.26}, {"member": "Hf0.5Zr0.5O2", "note": "A film that we count as having left this phase is 0.56 J/m² lower in r²SCAN+rVV10. Any faces with which it leaves its phase are passed over, so its faces needn't be those that it has at other thicknesses.", "r²SCAN+rVV10": 3.83}]}]}